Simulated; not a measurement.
{"material": "amorphous Ga₅₀Ta₅₀ oxide", "family": "optical oxide films and glasses", "design": {"base": "Ta", "second": "Ga", "second_percent": 50, "third": null, "third_percent": 0, "fourth": null, "fourth_percent": 0}, "nominal_atomic_percent": {"Ga": 16.67, "O": 66.67, "Ta": 16.67}, "method": "One cell of this glass, which learned potentials quenched from the melt and DFT then relaxed. One cell's values scatter about the glass's. Springs kept the hot anions from pairing. So fast a quench leaves more disorder than a real glass has, and the composition may really crystallise or unmix. VASP then calculated the cells in r²SCAN+rVV10 at one k-point, without spin. A cell counts as relaxed if no force is over 0.15 eV/Å. A learned potential proposes how the ions follow a strain or a field, and directions in which it slides are pinned. That can leave one cell's modulus a fifth too high. The moduli are Voigt's averages, an upper bound. Neighbours are counted within 1.32 times the cation's usual distance to its three nearest anions, and their means are over the cations. The mean bond length averages each kind of bond's median. The formation energy is from the elements' crystals and molecules, whose runs had their own cutoff and k-meshes, with no correction. The electrons' responses are plain r²SCAN's. The spectrum is of independent electrons on a finer mesh, with the empty bands raised by HSE06's shift. Tauc's line is fitted where α is 30,000 to 200,000 per cm, and no gap is given where it ends well below the cells' lowest transitions. The index is at 633 nm, from ε∞ in a finite field, with that spectrum's dispersion.", "check_against_measurements": {"summary": "Against measurements on dense films and bulk glasses of oxides and oxynitrides, this method's mean error, and its root-mean-square error in a change, were: density 1% low and 5% (45 cases); Young's modulus 18% low and 21% (29 cases); index 1% high and 3% (34 cases); dielectric constant κ 3% low and 37% (76 cases); Tauc gap 13% low and 23% (31 cases, and 1 with no value). Over amorphous materials of all sorts, they were 1% high and 2% for 50 bond lengths, and 1% high and 13% for 53 coordination numbers. No formation energy or thermal conductivity was compared.", "properties": {"density": {"bar": "met", "least_change_taken_as_resolved": "12%"}, "Young's modulus": {"bar": "missed, with an error in a change of 21% (23% among films), against a bar of 11% and 64% for predicting no change", "least_change_taken_as_resolved": "26%"}, "refractive index": {"bar": "missed, with an error in a change of 4.1% among films, against a bar of 3.5% and 19% for predicting no change", "least_change_taken_as_resolved": "7%"}, "dielectric constant κ": {"bar": "missed, with an error in a change of 37% (45% among films), against a bar of 15% and 90% for predicting no change", "least_change_taken_as_resolved": "57%"}, "Tauc gap": {"bar": "missed, with an error in a change of 23%, against a bar of 9% and 39% for predicting no change", "least_change_taken_as_resolved": "26%"}, "mean bond length": {"bar": "missed, with an error in a change of 2.7% among films, against a bar of 2% and 22% for predicting no change", "least_change_taken_as_resolved": "4%"}, "mean coordination number": {"bar": "missed, with an error in a change of 13% (15% among films), against a bar of 10% and 69% for predicting no change", "least_change_taken_as_resolved": "17%"}}}, "atoms_in_the_cell": {"Ga": 17, "O": 68, "Ta": 17}, "density_g_per_cm3": 6.525, "youngs_modulus_gpa": 97.526, "mean_coordination": 5.118, "mean_bond_length_angstrom": 1.936, "formation_energy_ev_per_atom": -2.591, "bulk_modulus_gpa": 71.812, "shear_modulus_gpa": 38.286, "failures": [], "structure_from_the_learned_potential": {"cubic_cell_side_angstrom": 11.116, "positions_angstrom": {"Ga": [[0.782, 9.101, 3.786], [10.072, 6.329, 2.49], [4.56, 7.753, 8.558], [1.206, 7.658, 1.044], [3.845, 2.116, 10.951], [1.031, 9.917, 9.966], [1.831, 7.109, 8.892], [9.368, 0.282, 11.009], [10.981, 8.372, 7.111], [10.943, 2.312, 6.381], [6.119, 4.783, 8.355], [9.821, 0.276, 8.159], [6.531, 7.64, 3.888], [0.168, 4.884, 7.9], [2.152, 6.921, 5.98], [3.538, 7.383, 2.916], [3.663, 5.667, 11.02]], "O": [[9.099, 6.74, 0.958], [6.452, 0.028, 1.912], [7.413, 3.63, 2.604], [7.799, 5.113, 7.54], [5.153, 8.126, 2.932], [7.679, 10.78, 5.537], [0.232, 5.195, 1.706], [6.092, 6.769, 8.228], [2.752, 3.942, 0.357], [5.401, 0.72, 10.451], [3.169, 7.33, 7.451], [4.182, 9.845, 0.841], [2.679, 6.537, 1.427], [0.091, 7.78, 2.58], [6.134, 1.582, 3.925], [0.414, 0.936, 7.623], [8.88, 1.473, 3.896], [6.535, 8.343, 0.31], [9.09, 1.47, 9.498], [5.444, 4.798, 4.098], [9.844, 9.874, 7.07], [7.616, 3.55, 5.409], [5.953, 1.219, 6.334], [4.983, 2.615, 1.241], [1.818, 2.918, 7.427], [0.571, 6.63, 7.349], [5.296, 5.747, 0.716], [3.746, 0.291, 3.274], [1.497, 9.439, 0.55], [9.155, 1.519, 6.699], [9.865, 0.478, 1.561], [7.038, 6.468, 5.294], [9.402, 7.612, 6.049], [0.304, 7.093, 10.593], [3.247, 0.526, 6.514], [5.008, 10.151, 5.438], [9.093, 7.362, 8.664], [3.753, 2.618, 5.036], [6.523, 3.067, 8.979], [10.541, 4.018, 6.581], [10.277, 4.818, 9.475], [2.463, 8.873, 2.933], [4.422, 4.847, 9.391], [7.998, 8.675, 3.812], [3.39, 7.287, 10.01], [7.184, 0.207, 8.239], [2.477, 5.005, 6.294], [9.307, 5.408, 3.828], [7.588, 2.011, 0.415], [0.337, 1.694, 4.782], [10.444, 10.514, 9.813], [3.48, 2.377, 9.103], [10.294, 10.144, 4.255], [5.077, 9.5, 8.339], [7.696, 5.727, 10.367], [7.699, 10.635, 10.675], [3.245, 6.491, 4.504], [0.515, 2.44, 2.206], [2.341, 11.05, 9.39], [1.032, 8.375, 5.5], [1.043, 8.768, 8.55], [1.064, 10.862, 2.899], [4.792, 4.368, 6.893], [1.829, 5.152, 8.929], [2.657, 1.064, 0.769], [2.591, 4.215, 3.361], [7.16, 6.311, 2.638], [7.171, 8.74, 6.716]], "Ta": [[9.614, 6.359, 10.172], [6.919, 6.579, 0.761], [3.819, 4.49, 4.893], [4.518, 0.848, 4.911], [6.016, 10.234, 0.403], [6.544, 2.06, 1.992], [10.704, 0.993, 3.199], [2.314, 1.11, 7.974], [1.554, 3.944, 1.869], [8.901, 9.376, 5.268], [6.115, 10.299, 7.001], [7.524, 4.858, 4.06], [2.747, 10.633, 1.811], [7.835, 6.891, 7.135], [3.208, 4.157, 8.015], [7.117, 1.494, 9.665], [7.75, 1.656, 5.413]]}}, "structure_relaxed_by_dft": {"cubic_cell_side_angstrom": 11.083, "positions_angstrom": {"Ga": [[0.783, 9.079, 3.768], [10.013, 6.308, 2.489], [4.567, 7.752, 8.562], [1.183, 7.632, 1.036], [3.821, 2.135, 10.91], [1.008, 9.906, 9.927], [1.817, 7.102, 8.883], [9.348, 0.295, 10.988], [10.957, 8.368, 7.085], [10.93, 2.317, 6.39], [6.105, 4.784, 8.309], [9.725, 0.284, 8.143], [6.495, 7.612, 3.87], [0.15, 4.879, 7.896], [2.156, 6.905, 5.965], [3.534, 7.327, 2.87], [3.652, 5.637, 10.979]], "O": [[9.061, 6.779, 0.947], [6.397, 0.003, 1.851], [7.408, 3.59, 2.618], [7.811, 5.1, 7.531], [5.174, 8.037, 2.786], [7.643, 10.763, 5.547], [0.196, 5.171, 1.674], [6.089, 6.759, 8.187], [2.756, 3.896, 0.329], [5.373, 0.747, 10.358], [3.182, 7.306, 7.446], [4.145, 9.804, 0.796], [2.635, 6.464, 1.41], [0.067, 7.764, 2.574], [6.123, 1.536, 3.947], [0.397, 0.904, 7.628], [8.848, 1.487, 3.906], [6.487, 8.306, 0.178], [9.11, 1.528, 9.505], [5.432, 4.782, 4.06], [9.803, 9.857, 7.032], [7.544, 3.552, 5.442], [5.909, 1.211, 6.372], [4.973, 2.578, 1.266], [1.803, 2.888, 7.379], [0.569, 6.62, 7.336], [5.276, 5.702, 0.739], [3.753, 0.24, 3.269], [1.465, 9.422, 0.551], [9.132, 1.554, 6.698], [9.824, 0.461, 1.583], [7.014, 6.456, 5.29], [9.396, 7.589, 6.003], [0.319, 7.077, 10.52], [3.228, 0.472, 6.486], [5.035, 10.075, 5.462], [9.095, 7.361, 8.632], [3.746, 2.588, 5.008], [6.506, 3.077, 8.946], [10.505, 4.032, 6.547], [10.226, 4.777, 9.469], [2.461, 8.819, 2.9], [4.417, 4.844, 9.352], [7.951, 8.674, 3.796], [3.384, 7.28, 10.003], [7.296, 0.225, 8.206], [2.456, 4.984, 6.267], [9.299, 5.367, 3.851], [7.58, 2.019, 0.429], [0.344, 1.68, 4.789], [10.361, 10.437, 9.776], [3.461, 2.378, 9.048], [10.255, 10.136, 4.231], [5.127, 9.511, 8.436], [7.666, 5.698, 10.348], [7.672, 10.635, 10.629], [3.275, 6.477, 4.494], [0.502, 2.429, 2.201], [2.331, 11.061, 9.424], [1.043, 8.365, 5.483], [1.073, 8.782, 8.494], [1.073, 10.832, 2.904], [4.778, 4.366, 6.847], [1.824, 5.131, 8.913], [2.641, 1.091, 0.796], [2.561, 4.203, 3.341], [7.18, 6.282, 2.637], [7.184, 8.723, 6.723]], "Ta": [[9.571, 6.336, 10.143], [6.88, 6.578, 0.765], [3.807, 4.472, 4.866], [4.493, 0.808, 4.915], [5.96, 10.197, 0.308], [6.527, 2.01, 2.015], [10.665, 0.991, 3.211], [2.292, 1.084, 7.951], [1.54, 3.929, 1.837], [8.87, 9.36, 5.252], [6.129, 10.293, 7.028], [7.5, 4.831, 4.059], [2.728, 10.594, 1.79], [7.839, 6.878, 7.107], [3.194, 4.143, 7.981], [7.131, 1.525, 9.655], [7.709, 1.664, 5.427]]}}, "run_times": ["melt and quench on the learned potential PET-MAD-S 1.6 (with VASP's single points, to correct its pressure), 6 runs (102 atoms): 1,919 to 5,560 s each on 16 vCPUs (AMD EPYC, Intel Xeon).", "r²SCAN+rVV10 relaxation in VASP, 6 runs (102 atoms): 874 to 6,448 s each on 16 vCPUs (AMD EPYC).", "r²SCAN response to a field in VASP, 4 runs (102 atoms): 1,883 to 3,281 s each on 16 vCPUs (AMD EPYC, Intel Xeon).", "r²SCAN+rVV10 force constants in VASP, 4 runs (102 atoms): 1,304 to 1,575 s each on 16 vCPUs (AMD EPYC).", "r²SCAN+rVV10 elastic constants in VASP, 6 runs (102 atoms): 1,629 to 7,271 s each on 16 vCPUs (AMD EPYC, Intel Xeon).", "HSE06 levels in VASP, 4 runs (102 atoms): 290 to 592 s each on 16 vCPUs (AMD EPYC, Intel Xeon).", "r²SCAN optical spectrum in VASP, 4 runs (102 atoms): 1,300 to 3,139 s each on 16 vCPUs (AMD EPYC)."]}